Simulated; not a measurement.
{"formula": "Sc2AgGa3", "space_group": "Fmmm", "property": "electric field gradients and quadrupole couplings", "method": {"name": "r²SCAN", "program": "dft", "known_error": "In our tests on 74 crystals, none a known magnet or with a U, 83 quadrupole couplings lay typically 10% from the measured ones, but small ones can be far off, and in four salts with nearly degenerate d orbitals Fe's Mössbauer splittings were mostly 1.6 to 3 times too large."}, "notes": ["The gradients are for atoms at rest. Vzz is the tensor's principal value of largest size. A coupling is the size of eQVzz/h, for the isotope's tabulated quadrupole moment Q (Stone, IAEA, INDC(NDS)-0833, 2021). A site's number counts its element's sites in the structure's order.", "The gradients are those of the magnetic state, whose order, uneven filling of the orbitals or slight distortion can give a site a gradient or an asymmetry that the structure's symmetry forbids. Where it makes a site's atoms differ, the largest is given. An NQR line leaves out the hyperfine field of that order, which would split it."], "caution": "Some of these results are doubtful; see the notes after them.", "values": {"sites": {"Sc1": {"Vzz_1e21_V_per_m2": -2.3, "asymmetry": 0.31, "isotope": "45Sc", "quadrupole_coupling_size_MHz": 12.2, "highest_NQR_line_MHz": 2.59}, "Sc2": {"Vzz_1e21_V_per_m2": -2.08, "asymmetry": 0.36, "isotope": "45Sc", "quadrupole_coupling_size_MHz": 11.1, "highest_NQR_line_MHz": 2.34}, "Ag": {"Vzz_1e21_V_per_m2": 7.91, "asymmetry": 0.0}, "Ga1": {"Vzz_1e21_V_per_m2": 5.88, "asymmetry": 0.54, "Vzz_axis": "along a", "isotope": "69Ga", "quadrupole_coupling_size_MHz": 24.3, "highest_NQR_line_MHz": 12.7}, "Ga2": {"Vzz_1e21_V_per_m2": 6.51, "asymmetry": 0.49, "Vzz_axis": "along a", "isotope": "69Ga", "quadrupole_coupling_size_MHz": 26.9, "highest_NQR_line_MHz": 14.0}}}, "structure": {"cell": {"a": 6.559, "b": 8.734, "c": 15.14}, "sites": [["Sc", "8f", 0.25, 0.25, 0.25], ["Sc", "8g", 0.2476, 0, 0], ["Ag", "8i", 0, 0, 0.1673], ["Ga", "8i", 0, 0, 0.3355], ["Ga", "16m", 0, 0.248, 0.4175]], "relaxed_in": "r²SCAN", "starting_structure": "a calculated one from the Alexandria database"}, "ground_state": {"method": "r²SCAN", "program": "dft", "energy_above_hull_meV_per_atom": 12, "magnetic_order": "antiferromagnetic", "kind_of_order_is_decided_in_this_method": false}, "notes_on_the_results": {"notes": ["By Löwdin's projections, Ga1's p orbital along the axis of Vzz holds 0.89 electrons, and the two across it 0.89 each on average; Ga2's p orbital along the axis of Vzz holds 0.76 electrons, and the two across it 0.89 each on average. These counts move charge from anions to cations, so they compare only between sites with like neighbours, and to about 0.03 electron. In our tests an imbalance of under 0.2 electron followed the gradient poorly.", "At Sc1, Sc2 and Ag, a coarser mesh of k-points may change the gradient by up to a quarter, or by 0.04 × 10²¹ V/m² where it is small.", "The remaining notes are on the crystal's structure and ground state.", "The crystal lies 12 meV per atom above another structure of this formula, one built by analogy with a form of Y₂AgGa₃, in space group P3m1.", "The magnetic order is undecided, since the lowest states are too close to rank with confidence. DFT often gives a metal weak moments that the real one lacks, so this one's may not be real."]}, "run_times": {"this_property": ["r²SCAN single point with electric field gradients, 2 runs (24 atoms, spin-polarised): 82 s (252 k-points) and 3.3 min (512 k-points) on 16 vCPUs (Intel Xeon).", "r²SCAN single point (24 atoms, 252 k-points, spin-polarised): 99 s on 16 vCPUs (Intel Xeon).", "Together these used 1.7 vCPU-hours."]}}